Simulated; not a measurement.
{"step": "SiH3Cl* → SiH2Cl* + H*", "covered_by": "N(CH3)2*, 5 in the cell, or 4.0 a nm²", "face": "tetragonal WSi₂(112)", "about": "Part of a network of reactions for the thermal atomic layer deposition of WSi2 on itself. The slab was cut from the crystal at rev-vdW-DF2's lattice (a = 3.226, c = 7.858 Å), and is 8.4 Å thick, with its lowest 57% of atoms held and Si outermost. In rev-vdW-DF2 it had the lowest surface energy of 19 endings of 9 low-index faces that aren't polar, each in its smallest cell, at chemical potentials midway between those of the film's equilibria with its two neighbouring solids. In rev-vdW-DF2's tests of this slab with Cl, CO and an adatom, a finer k-mesh than the energies' moved an energy of adsorption by up to 0.005 eV (0.3%), a wider cell (where the site was the same) by 0.04 eV (2.4%), and more held layers by 0.09 eV (5.5%), where the percentages are of those energies' mean size. Its outer atoms shift off their symmetric places, in patterns that lie within 0.02 eV a cell of one another. The film is taken to be this form of the crystal, though it may grow in another, or be amorphous.", "method": "Plane-wave PAW DFT in our DFT code. rev-vdW-DF2 made the structures and vibrations, from starts that learned potentials proposed, and r²SCAN+rVV10, optB88-vdW and RPBE are single points on those structures. optB88-vdW is close kin to rev-vdW-DF2, so their agreement shows little. RPBE has no dispersion, so it binds large fragments too weakly, to the slab and to each other. A star marks what is adsorbed. Energies are electronic, with no zero-point energy unless they say so. PET-MAD ran with D3 dispersion. The slab is W24Si60, with its lowest 48 atoms held, in a cell of 1.24 nm² by 27.5 Å, with a dipole correction. Its k-mesh is 2×2 shifted for structures and 3×3 for energies, which are extrapolated from a Gaussian smearing of 0.2 eV. Each energy had a search for lower electronic states. rev-vdW-DF2's also tested for a magnet, and the other methods have spin only where it found one. In a bond or a structure the slab's atoms are marked (s) and the layer's (l), and z is from the slab's highest atom under the layer alone. Atoms count as bonded within 1.22 times the sum of their covalent radii plus 0.1 Å, and hollows of different stacking aren't told apart. Wavenumbers are with the slab held still, so by the reduced mass the stretch of a bond to one of its atoms is too low, by up to about half where that atom is much the lighter. The layer is held still too, so the stretch of a heavy atom's bond to one of its light atoms can be several times too low. The layer's copies are spectators, and whatever the equation names is added to them. Every structure has that same count, which stay whole on the slab but are arranged anew, and its energy is taken against the layer alone, as its own search arranged it, which needn't be the lowest way. What is added can squeeze the spectators into the rest of a small cell, which can cost more than on a wide face at this coverage. Only a metal atom that is added, bare or in a complex, may bond to spectators, and not if one of its ligands is their like. Any other bond to one counts as another species, and so as another step. Whether such a layer would form, or last at a process's temperature, isn't tested here. Each reactant and product is at its lowest found, in a cell of its own with the whole layer. But SiH3Cl* was sought by landing the free molecule, so a lower form may lie behind a barrier. A path may pass through such a form, and the values still count from the given one.", "the_layer_alone_in_rev-vdW-DF2": {"copies_by_their_bonds": {"N to 1 Si": 5}}, "search": "The learned potential PET-MAD began 18 scans and 40 guesses with the bonds half made, tried tops in 112 further arrangements of the spectators, and refined the lowest. DFT tried 3 of its lowest paths, and a lower one may exist. Moves between sites, of the spectators too, are taken to be faster than the step.", "known_errors": ["Against 15 barriers of small molecules on Ru, Rh, Ir and NiAl, derived from measurements (three are those of functionals that match molecular beams, one of them RPBE), the mean absolute error was 0.41 eV (46% of the mean size) in rev-vdW-DF2, 0.50 (55%) in r²SCAN+rVV10, 0.35 (39%) in optB88-vdW and 0.16 (18%) in RPBE. On average rev-vdW-DF2 put the 7 from the gas 0.56 eV (77%) too low, the 5 splittings on the surface 0.29 eV (31%) too low and the 3 recombinations 0.28 eV (22%) too high. In rev-vdW-DF2, 29 differences between them of over 0.2 eV (0.87 on average) were 58% off, and 86% had the right sign. So rev-vdW-DF2 missed our pass mark (0.2 eV and 25%, with differences under 50% off and 85% right in sign). RPBE met it. Trends between faces are barely tested. No measured case had a halogen, a precursor or a large ligand, or was on Mo or a silicide.", "That check is of clean faces. Among spectators only two values were checked, water's binding among O on Ru and CO's barrier to burning among O on Rh (with 0.44 of a layer, against the measured 0.5), and the mean absolute error was 0.18 eV (20% of the mean size) in rev-vdW-DF2, 0.33 (37%) in r²SCAN+rVV10, 0.18 (21%) in optB88-vdW and 0.27 (30%) in RPBE. These are too few for a pass.", "A lower arrangement may exist. A fragment that is no step's reactant has seldom had such a start.", "Of 161 random states and tops on covered faces, a search twice as long from another seed found one lower by over 0.1 eV for 29 (18%), by 1.12 eV at most, and only a higher one for 25. It found one for 1 of the 2 that had none.", "In 14 random cases with no spin in the narrower cells, VASP's r²SCAN+rVV10 gave the saddles' heights over their two ends within 0.008 eV of this program's on average (1.0% of their mean size), and 0.04 eV at worst."], "outcome": "The top is a saddle that was converged on DFT's forces, with a negative curvature along its mode. DFT relaxations from its two sides gave the structures before and after it. Those could stop at 0.05 eV/Å, so either may be a shelf and no true minimum.", "top_above_the_reactants_eV": {"covered": {"rev-vdW-DF2": 0.72, "r²SCAN+rVV10": 0.69, "optB88-vdW": 0.8, "RPBE": 1.3, "range": "0.61 eV, 70% of their mean size (0.11 eV without RPBE)"}, "clean": {"rev-vdW-DF2": 0.29, "r²SCAN+rVV10": 0.32, "optB88-vdW": 0.38, "RPBE": 0.31}}, "top_above_the_free_molecule_eV": {"covered": {"rev-vdW-DF2": 0.41, "r²SCAN+rVV10": 0.35, "optB88-vdW": 0.38, "RPBE": 1.49, "range": "1.14 eV, 173% of their mean size (0.06 eV without RPBE)", "signs": "agree"}, "clean": {"rev-vdW-DF2": -0.04, "r²SCAN+rVV10": -0.02, "optB88-vdW": -0.01, "RPBE": 0.46}}, "top_above_the_products_eV": {"covered": {"rev-vdW-DF2": 1.36, "r²SCAN+rVV10": 1.44, "optB88-vdW": 1.42, "RPBE": 1.38, "range": "0.08 eV, 6% of their mean size (0.08 eV without RPBE)"}, "clean": {"rev-vdW-DF2": 1.47, "r²SCAN+rVV10": 1.68, "optB88-vdW": 1.54, "RPBE": 1.5}}, "reaction_energy_eV": {"covered": {"rev-vdW-DF2": -0.64, "r²SCAN+rVV10": -0.75, "optB88-vdW": -0.63, "RPBE": -0.09, "range": "0.66 eV, 125% of their mean size (0.12 eV without RPBE)", "signs": "agree"}, "clean": {"rev-vdW-DF2": -1.18, "r²SCAN+rVV10": -1.35, "optB88-vdW": -1.16, "RPBE": -1.19}}, "rise_of_the_top_from_the_clean_face_eV": {"rev-vdW-DF2": 0.45, "r²SCAN+rVV10": 0.38, "optB88-vdW": 0.39, "RPBE": 1.04, "range": "0.66 eV, 117% of their mean size (0.07 eV without RPBE)", "signs": "agree"}, "rates": {"about": "By transition-state theory, at kT/h over the highest in free energy of the top and the two sides, with no tunnelling, diffusion or count of equivalent paths. Where two fragments meet, a constant is per site, and is to be multiplied by both coverages. The adsorbate's atoms vibrate harmonically on a rigid slab, with imaginary modes and those under 50 cm⁻¹ raised to that, which understates the entropy of what is loosely bound. They leave out the layer's own vibrations and the entropy of its arrangements.", "°C": [200, 300, 400], "forward": {"rev-vdW-DF2_zero_point_change_to_the_top_eV": -0.08, "rev-vdW-DF2_prefactor_over_the_top_at_300_°C_per_s": "2.5e+11", "log10_rate_constant_per_s": {"rev-vdW-DF2": [4.6, 5.8, 6.7], "r²SCAN+rVV10": [5.0, 6.1, 6.9], "optB88-vdW": [3.8, 5.1, 6.1], "RPBE": [-1.5, 0.7, 2.3], "range": [6.5, 5.4, 4.6], "range_without_RPBE": [1.2, 1.0, 0.8]}}, "backward": {"rev-vdW-DF2_zero_point_change_to_the_top_eV": -0.08, "rev-vdW-DF2_prefactor_over_the_top_at_300_°C_per_s": "8.7e+12", "log10_rate_constant_per_s": {"rev-vdW-DF2": [-0.7, 1.7, 3.4], "r²SCAN+rVV10": [-1.6, 1.0, 2.8], "optB88-vdW": [-1.4, 1.1, 2.9], "RPBE": [-1.0, 1.5, 3.2], "range": [0.9, 0.7, 0.6], "range_without_RPBE": [0.9, 0.7, 0.6]}}, "from_the_gas": {"about": "Of an ideal gas that is trapped at every collision, and then either leaves or takes this step, on 15 sites a nm². It assumes a free way to where the path begins, which may be a ready hole in the layer, so the real chance may be orders of magnitude lower.", "collisions_per_site_and_s_at_10_Pa": [9900.0, 9000.0, 8300.0], "log10_chance_per_collision_if_the_way_in_is_free": {"rev-vdW-DF2": [-7.9, -7.0, -6.4], "r²SCAN+rVV10": [-7.3, -6.6, -6.0], "optB88-vdW": [-7.6, -6.8, -6.2], "RPBE": [-19.4, -16.6, -14.6], "range": [12.1, 10.0, 8.6], "range_without_RPBE": [0.6, 0.4, 0.4]}}}, "in_rev-vdW-DF2": {"apart": {"SiH3Cl*": "it lies clear of the slab", "H*": "H to 1 Si", "SiH2Cl*": "Si to 1 Si"}, "along_the_path": {"before": {"eV_against_the_top_on_the_structures_mesh": -0.47, "parting_Si1–H2_Å": 1.49, "bonded": "no bond to the slab"}, "top": {"eV_against_the_top_on_the_structures_mesh": 0.0, "parting_Si1–H2_Å": 1.63, "bonded": "Si to 1 Si"}, "after": {"eV_against_the_top_on_the_structures_mesh": -0.75, "parting_Si1–H2_Å": 3.02, "bonded": "Si to 1 Si; H to 1 Si"}}, "at_the_top": {"bonds_to_the_slab_Å": {"Si1–Si(s)": [2.55]}, "own_bonds_Å": {"Si1–H2": 1.63, "Si1–H3": 1.49, "Si1–H4": 1.5, "Si1–Cl5": 2.14}, "bader_charge_e": -0.24, "bader_charges_e": {"Si1": 2.27, "H2": -0.5, "H3": -0.63, "H4": -0.62, "Cl5": -0.76}, "work_function_eV": {"the_layer_alone": 3.69, "with_it": 4.17}, "wavenumbers_cm-1": "181i 56 69 143 165 388 396 458 643 729 791 935 1202 2079 2158", "to_the_nearest_spectators_Å": ["H4–H(l) 2.21", "Cl5–H(l) 2.78", "Si1–H(l) 3.11"], "structure_Å": "Si1 0.00 0.00 2.01; H2 -0.22 -1.34 1.12; H3 1.46 0.10 1.75; H4 -0.46 1.37 2.43; Cl5 -0.33 -0.96 3.90; Si(s) -1.27 0.13 -0.19; H(l) -2.29 2.37 1.69; H(l) 2.23 -1.80 3.23; H(l) 2.18 1.74 3.39"}}, "notes": ["On the clean face, the saddle's mode hardly changes the reacting Si–H distance, so it's mainly another motion, such as a turn, a slide or an approach to the slab.", "The two faces' tops are bound in unlike ways, so their difference includes a change of path.", "In RPBE the reactant lies above the free molecule at this structure, so barriers and rates from that state mean little there."], "run_times": ["a search for a fragment's layers with the learned potential PET-MAD (165 atoms): 5,395 s on 16 vCPUs (AMD EPYC).", "anneals by molecular dynamics, and relaxations with a learned potential, and not DFT (129 atoms): 86 s on one shared H100.", "relaxations with a learned potential, and not DFT (129 atoms): 1 s on one shared H100.", "rev-vdW-DF2 relaxation of a slab in our DFT code, 5 runs (129 atoms): 134 to 363 s each on 16 vCPUs (AMD EPYC).", "rev-vdW-DF2 single point on a slab in our DFT code, with a search for lower electronic states, 4 runs (129 to 134 atoms): 40 to 313 s each on 16 vCPUs (AMD EPYC).", "a search for a fragment's poses with the learned potential PET-MAD (89 atoms): 133 s on 16 vCPUs (AMD EPYC).", "a search for a step's saddles with the learned potential PET-MAD, 2 runs (89 to 134 atoms): 1,253 to 2,563 s each on 16 vCPUs (AMD EPYC, Intel Xeon).", "a search for a fragment's poses among spectators with the learned potential PET-MAD (134 atoms): 875 s on 16 vCPUs (Intel Xeon).", "rev-vdW-DF2 search for a saddle and its ends in our DFT code, with the learned potential PET-MAD choosing the steps (134 atoms): 1,845 s on 16 vCPUs (Intel Xeon).", "r²SCAN+rVV10 single point on a slab in our DFT code, with a search for lower electronic states, 2 runs (129 to 134 atoms): 128 to 134 s each on 16 vCPUs (AMD EPYC).", "optB88-vdW single point on a slab in our DFT code, with a search for lower electronic states, 2 runs (129 to 134 atoms): 51 to 52 s each on 16 vCPUs (AMD EPYC).", "RPBE single point on a slab in our DFT code, with a search for lower electronic states, 2 runs (129 to 134 atoms): 35 to 43 s each on 16 vCPUs (AMD EPYC).", "rev-vdW-DF2 force constants of an adsorbate by finite differences in our DFT code (134 atoms): 390 s on 16 vCPUs (AMD EPYC)."]}